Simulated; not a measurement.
{"formula": "CsHoZnTe3", "space_group": "Cmcm", "property": "point defect", "of": {"defect": "N on Te's site", "site": ["Te", "8f", 0, 0.3775, 0.5562]}, "method": {"name": "r²SCAN+rVV10 supercell at one k-point, searched from several starting structures in PBEsol, corrected for its size, and set against HSE06's band edges", "program": "VASP 6.6.1, with our DFT code for the band edges and the permittivity, and pydefect 0.10.1 for the correction", "known_error": "Twenty-four acceptors' levels were 0.26 eV from measured ones on average, and mostly too deep; formation energies were 0.5 eV off for Schottky and Frenkel pairs, nearly all in halides, and a like calculation of neutral oxygen vacancies was 0.8 eV off."}, "notes": ["Charges from +1 to −1 were calculated, in a supercell of 48 atoms whose images lie 10.6 Å apart. There, at one mean-value k-point, away from Γ, VASP relaxed eleven defect structures with PBEsol, and then, with r²SCAN+rVV10, the best at each charge that the defect held. A relaxation stops, often at its first step in the second functional, once it is predicted to gain under 4 meV more in the first or 8 meV in the second, and that gain is counted. One that runs out of steps may have up to 50 meV left. The size correction (after Kumagai and Oba) uses a static permittivity of 7.1 to 13.7 by axis. Of two sites it is on the one that is lowest at a charge of −1, by 0.07 eV in PBEsol. Its other charges were started only there, and on another site its levels may differ.", "N₂ is taken as no richer than at 1000 K and 1 bar, and all else is at 0 K.", "The remaining notes are on the crystal's structure and ground state.", "Ho is calculated as trivalent, with its 4f electrons held in the core, so their moment and levels are left out. Its PAW file is pslibrary's, regenerated with an added f projector that was set by agreement with VASP.", "The gap in r²SCAN+rVV10 is typically 20 to 30% too narrow, by our tests.", "With spin–orbit coupling a gap in r²SCAN+rVV10 is usually too narrow, so it needn't be nearer the real one than the gap without.", "The ground state's values with spin–orbit coupling are our DFT code's without it, plus the changes that VASP finds in r²SCAN, since our DFT code can't add it with our PAW files that hold 4f electrons in the core."], "caution": "Some of these results are doubtful; see the notes after them.", "structure": {"cell": {"a": 4.364, "b": 16.744, "c": 11.568}, "sites": [["Cs", "4c", 0, 0.2554, 0.25], ["Ho", "4a", 0, 0, 0], ["Zn", "4c", 0, 0.5402, 0.25], ["Te", "4c", 0, 0.9419, 0.25], ["Te", "8f", 0, 0.3775, 0.5562]], "relaxed_in": "r²SCAN+rVV10", "starting_structure": "a measured one from the Crystallography Open Database"}, "values": {"host_band_gap_eV": 2.07, "stable_charges": [1, -1], "further_charges_may_be_stable": true, "transition_levels": [{"charges": "+1/-1", "above_valence_band_eV": 0.13, "below_conduction_band_eV": 1.94}], "formation_energy_with_fermi_level_at_valence_band_top_eV": {"+1": 2.18, "-1": 2.44}, "formation_energy_with_fermi_level_in_mid_gap_eV": 1.41, "growth_for_these_energies": {"favours_the_defect": "most", "chemical_potentials_from_elements_at_0_K_eV": {"N": -1.03, "Te": -0.88}, "in_equilibrium_with": ["N₂ gas at 1000 K and 1 bar", "solid HoN from the Materials Project", "solid Cs₂ZnTe₂ (structure by analogy)", "solid Cs₂Zn₃Te₄ (structure by analogy)"]}}, "ground_state": {"method": "r²SCAN+rVV10", "program": "our DFT code", "energy_above_hull_meV_per_atom": 0, "magnetic_order_without_4f_moments": "none"}, "notes_on_the_results": {"notes": ["Aligned by the mean electrostatic potential, HSE06's valence-band top lies 0.22 eV below r²SCAN+rVV10's, and its conduction-band bottom 0.15 eV above r²SCAN+rVV10's, whose gap is 1.71 eV with the supercell's settings. These values leave out spin–orbit coupling, which narrows the ground state's gap by 0.23 eV. The 4f electrons of Ho are held in the core, so any band edge, level or trapping that they would bring is left out. Unless it is said below, a deep level stays put while those edges move, so its depth changes by that edge's shift.", "The level (+1/−1) takes more than one electron at once, but there the charge 0 lies 0.05 eV higher with its hole self-trapped (and its self-interaction taken out), so near that a negative U isn't shown.", "At a charge of −1, it has 1 Zn at 1.95 Å and 2 Ho at 2.12 Å, where Te had 1 Zn at 2.63 Å and 2 Ho at 3.06 Å, and lies 1.0 Å off the site. At a charge of +1, it has 1 Zn at 2.08 Å, 1 Te at 2.17 Å and 2 Ho at 2.28 Å, where Te had 1 Zn at 2.63 Å and 2 Ho at 3.06 Å, and lies 2.0 Å off the site, and one Zn atom has moved 0.7 Å off its site.", "These further numbers aren't settled. The distortion that traps the hole costs 0.62 eV, so that its light would peak at 1.37 eV.", "With the Fermi level at the valence-band top, the formation energy is 2.36 eV at a charge of 0. By these runs that charge is never stable.", "At a charge of +1 it has moved so far that it is really an interstitial beside a vacancy. Only the nearest neighbours are listed, so longer bonds may be left out.", "The remaining notes are on the crystal's structure and ground state.", "The ground state's band edges weren't searched for again with spin–orbit coupling, so its gap with that may be too wide."]}, "run_times": {"this_property": ["Our DFT code, r²SCAN single point, 2 runs (12 atoms): 16 s (24 k-points) and 21 s (120 k-points) on 4 vCPUs (AMD EPYC).", "Our DFT code, r²SCAN single point with band energies (12 atoms, 24 k-points, bands at 49 k-points): 11 s on 16 vCPUs (Intel Xeon).", "Our DFT code, r²SCAN single point with band energies (12 atoms, 24 k-points, bands at 8 k-points): 17 s on 4 vCPUs (AMD EPYC).", "Our DFT code, HSE06 single point with band energies (12 atoms, 24 k-points, bands at 1 k-point): 3.4 min on 16 vCPUs (AMD EPYC).", "Our DFT code, r²SCAN single point with band energies (12 atoms, 81 k-points, bands at 4 k-points): 23 s on 4 vCPUs (AMD EPYC).", "Our DFT code, r²SCAN DFPT Γ-point phonons, permittivity and Born charges with their ground state (12 atoms, 48 k-points, 768-point k-mesh for the field's response in a reduced basis): 18 min on 16 vCPUs (AMD EPYC).", "pydefect, finite-size charge corrections, 13 runs: 2 to 3 s each on 4 vCPUs, summing to 31 s.", "Its runs, timed or not, include those on the perfect crystal, and any on an element, but not those behind its hull of competing phases."]}}